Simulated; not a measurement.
{"subject": "Segregation of H to the coincidence interface of Mo(110) with N-terminated TiN(111)", "series": ["Guests at the coincidence interface of Mo(110) with N-terminated TiN(111), in which the guest changes", "H at the interfaces of Mo (bcc), in which the other material or the faces that meet changes"], "method": "Plane-wave PAW r²SCAN, at a cutoff of 510 eV, with no spin–orbit coupling, zero-point energy or entropy. The periodic cell has 174 sites and one guest for every 0.98 nm² of the interface, 7.7 Å from its images. Its size is fixed, and its second interface, whose atoms are held, is 12.5 Å away across the Mo. The learned potential PET-MAD proposed forms at the interface from 102 starts. r²SCAN relaxed 7 of those forms, mostly the likeliest to be lowest. The perfect crystal, in a cell of 128 sites, was searched likewise. The starts had the guest both on sites and in holes, and an atom that it replaces goes to the perfect crystal. A guest beside a vacancy wasn't tried, and a large one may lie lower there. Nor was it tried on the sites of the TiN or inside that, where it may lie lower. Relaxations ran to 0.015 eV/Å, looser than the program's default, on 4 k-points with a Gaussian smearing of 0.25 eV. Each energy is a single point on 27 k-points, at a smearing of 0.15 eV, with a search for lower electronic states, extrapolated to no smearing. In those the program solves a few k-points and interpolates to the rest, which isn't its default, and the search's trials take a coarser mesh. The other cells' meshes are about as dense. The other methods are such single points on r²SCAN's lowest structures, scaled to their own volume of Mo: PBEsol (480 eV, lengths × 0.9932) and RPBE (480 eV, lengths × 1.008). Neighbours are an element's atoms up to 1.25 times as far as its nearest. A segregation energy is a form's energy less that of the guest's lowest form in the perfect crystal, so a negative one means that the interface binds it. Whether the guest would dissolve or precipitate isn't tested.", "known_errors": "In our tests on 6 cases at interfaces, twice the area moved the lowest segregation energy by 0.04 eV on average (8% of the mean size, and at most 0.11 eV), and the change in the work of separation by 0.07 eV on average (8% of the mean size, and at most 0.18 eV). Harder searches on other potentials found a form over 0.05 eV lower, in the bulk or at the interface, in none of 20 random cases, and on the faces in 4 of 20. None of those tests had a compound wire or SiO2. ", "lab_check": "Too few measurements could be compared to pass or fail our segregation energies at interfaces. Against the only one, a loosely measured enthalpy at Al's interface with Al₂O₃, r²SCAN bound the guest too weakly, by 57% of the measured size.", "clean_interface": {"method": "r²SCAN", "surface_cells_of_wire_and_partner": [14, 13], "angle_between_their_shortest_lattice_vectors_deg": 0.8, "wire_strain_percent": 0, "partner_principal_strains_percent": [0.2, -2.7], "wire_thickness_A": 12.5, "partner_thickness_A": 8.9, "wire_atoms_in_a_full_layer": 14, "wire_atoms_added_at_the_interface": -1, "wires_outer_layers": [{"atoms": 13, "spacing_from_the_partners_first_layer_A": 1.27}], "pairs_across_the_interface": {"Mo-N": {"shortest_A": 2.07, "within_2.7_A": {"pairs_per_nm2": 39.7, "mean_A": 2.13}}, "Mo-Ti": {"shortest_A": 2.92, "within_3.77_A": {"pairs_per_nm2": 39.7, "mean_A": 3.05}}}, "work_of_separation_J_m2": 5.24, "parted_face": "The faces keep the interface's own arrangement or number of atoms, so they aren't both perfect.", "work_of_adhesion_against_a_perfect_face_J_m2": 4.75, "work_of_parting_one_layer_within_the_wire_J_m2": 5.84, "found_by": "learned potentials' searches over translations and the number of the wire's atoms, with the lowest forms relaxed in r²SCAN. The orientation and termination were chosen, and the interface was kept sharp."}, "in_the_perfect_crystal": [{"form": "interstitial", "r²SCAN": {"nearest_site_of_the_clean_cell_A": 1.76, "guest_to_neighbours_A": {"Mo": [1.83, 1.83, 1.83, 1.83]}, "guest_Voronoi_volume_A3": 8.8, "largest_move_of_the_host_A": 0.07, "guest_Bader_charge_e": -0.56}}], "at_the_interface": [{"form": "interstitial, 1.7 Å from the plane", "such_places_per_nm2": 1.02, "r²SCAN": {"nearest_site_of_the_clean_cell_A": 1.94, "guest_to_neighbours_A": {"Mo": [1.99, 2.0, 2.02, 2.06, 2.08, 2.3]}, "guest_Voronoi_volume_A3": 9.0, "largest_move_of_the_host_A": 0.06, "guest_Bader_charge_e": -0.53, "segregation_energy_eV": -0.75}}, {"form": "interstitial, 1.7 Å from the plane", "such_places_per_nm2": 1.02, "r²SCAN": {"nearest_site_of_the_clean_cell_A": 1.86, "guest_to_neighbours_A": {"Mo": [1.96, 2.03, 2.03, 2.07, 2.09, 2.25]}, "guest_Voronoi_volume_A3": 8.9, "largest_move_of_the_host_A": 0.11, "guest_Bader_charge_e": -0.53, "segregation_energy_eV": -0.74}}, {"form": "interstitial, 1.7 Å from the plane", "such_places_per_nm2": 1.02, "r²SCAN": {"nearest_site_of_the_clean_cell_A": 1.88, "guest_to_neighbours_A": {"Mo": [1.97, 1.98, 2.03, 2.03, 2.16, 2.37]}, "guest_Voronoi_volume_A3": 9.1, "largest_move_of_the_host_A": 0.1, "guest_Bader_charge_e": -0.53, "segregation_energy_eV": -0.69}}, {"form": "interstitial, 1.7 Å from the plane", "such_places_per_nm2": 1.02, "r²SCAN": {"nearest_site_of_the_clean_cell_A": 1.78, "guest_to_neighbours_A": {"Mo": [1.93, 1.99, 2.06, 2.11, 2.12, 2.2]}, "guest_Voronoi_volume_A3": 8.9, "largest_move_of_the_host_A": 0.16, "guest_Bader_charge_e": -0.54, "segregation_energy_eV": -0.68}}, {"form": "interstitial, 1.7 Å from the plane", "such_places_per_nm2": 1.02, "r²SCAN": {"nearest_site_of_the_clean_cell_A": 1.77, "guest_to_neighbours_A": {"Mo": [1.93, 1.94, 1.99, 2.04, 2.3]}, "guest_Voronoi_volume_A3": 9.3, "largest_move_of_the_host_A": 0.16, "guest_Bader_charge_e": -0.54, "segregation_energy_eV": -0.58}}, {"form": "interstitial, 1.4 Å from the plane", "such_places_per_nm2": 1.02, "r²SCAN": {"nearest_site_of_the_clean_cell_A": 1.77, "guest_to_neighbours_A": {"Mo": [1.87, 1.9, 1.93, 1.99]}, "guest_Voronoi_volume_A3": 9.6, "largest_move_of_the_host_A": 0.12, "guest_Bader_charge_e": -0.55, "segregation_energy_eV": -0.42}}], "lowest_form": {"segregation_energy_eV": {"r²SCAN": -0.75, "PBEsol": -0.78, "RPBE": -0.69}, "agreement": "The methods agree on the sign. In r²SCAN, PBEsol and RPBE the interface binds the guest. They span 0.09 eV, or 12% of the largest."}, "cohesion": {"method": "The cell is parted between its two materials by 13 Å of vacuum, with a dipole correction, and relaxed. The change in the work of separation is the guest's energy on the faces less that in its lowest form at the interface (Rice and Wang's measure), so a positive one strengthens it and a negative one embrittles it. This is ideal brittle parting, with no plasticity, and it matters only as far as the guest gathers there. r²SCAN relaxed 7 of the potential's forms on the faces. The two materials stay joined at the cell's second interface.", "lab_check": "This sort missed its lab check, of the sign of a guest's effect on adhesion. With the guest in the lowest form that counted on either face, r²SCAN (in some cases r²SCAN+rVV10) had the right sign in 12 of 13 cases where it lowers a measured adhesion, and in 6 of 11 where it raises one (3 of 11 before we found values on oxides' faces unsound, and stopped counting them). With the guest kept on the wire's face those were 9 of 13 and 9 of 11. Most of the measurements are loose, and a bare face can be far more reactive than a real one.", "doubts": ["Some of these results are doubtful; see the notes after them."], "with_the_guest_on_the_face_of_the_wire": {"form": "added, 0.9 Å beyond the outermost plane of the face of Mo", "r²SCAN": {"guest_to_neighbours_A": {"Mo": [1.96, 2.02, 2.05]}, "largest_move_of_the_host_A": 0.11, "guest_Bader_charge_e": -0.53, "change_in_work_function_eV": 0.0, "segregation_energy_eV": -1.57}, "change_in_work_of_separation_eV_per_guest": {"r²SCAN": -0.83, "PBEsol": -0.71, "RPBE": -0.78}, "at_this_coverage": {"r²SCAN": {"J_m2": -0.14, "percent_of_the_clean_work": -2.6}}, "agreement": "The methods agree on the sign. In r²SCAN, PBEsol and RPBE it lowers the work of this parting, which isn't the easiest. They span 0.12 eV, or 14% of the largest."}, "with_the_guest_on_the_face_of_the_other_material": {"form": "added, 1.0 Å beyond the outermost plane of the face of TiN", "r²SCAN": {"guest_to_neighbours_A": {"N": [1.02]}, "largest_move_of_the_host_A": 0.08, "guest_Bader_charge_e": 0.44, "change_in_work_function_eV": -0.56, "segregation_energy_eV": -2.05}, "change_in_work_of_separation_eV_per_guest": {"r²SCAN": -1.31, "PBEsol": -1.37, "RPBE": -1.27}, "at_this_coverage": {"r²SCAN": {"J_m2": -0.21, "percent_of_the_clean_work": -4.1}}, "agreement": "The methods agree on the sign. In r²SCAN, PBEsol and RPBE it lowers the work of separation of the interface. They span 0.10 eV, or 7% of the largest."}, "notes_on_the_results": {"doubts": ["So its faces are metastable, and the value of a guest that disturbs them is unsure by up to about 1.3 eV."]}}, "structure": {"about": "The lowest form at the interface, relaxed in r²SCAN, in Å, from the guest outwards. The interface is normal to z.", "cell": [[7.276, 2.573, 0.0], [-1.819, 12.863, 0.0], [-0.276, -3.55, 21.373]], "atoms": "H 0.00 0.00 0.00; Mo -1.39 0.70 -1.25; Mo -1.44 -0.82 1.12; Mo 1.42 0.69 -1.26; Mo -0.02 1.75 1.09; Mo 1.55 -0.82 1.13; Mo -0.43 -1.90 -1.23; N 0.09 -1.60 2.38; N -1.45 0.92 2.39; N 1.47 0.94 2.40; Mo 2.27 -1.92 -1.22; Mo 0.43 3.21 -1.20; Mo 0.42 -0.64 -3.46; Mo 2.90 1.75 1.10; Mo -2.92 1.75 1.08; Mo 0.25 -3.40 1.11; Ti 0.06 0.09 3.66; Mo -3.15 -1.89 -1.24; Mo -0.49 1.93 -3.46; N -2.87 -1.62 2.39; Mo -2.33 3.19 -1.19; N 3.05 -1.59 2.36; N 0.01 3.47 2.37; Mo -2.31 -0.64 -3.46; Mo -2.76 -3.39 1.10; Mo 2.24 1.93 -3.47; Ti -1.33 -2.45 3.63; Ti 1.62 -2.45 3.61; Ti -2.87 0.09 3.66; Mo 3.18 3.23 -1.22; Mo -1.41 4.35 1.07; Mo 1.48 4.33 1.08; Ti 3.00 0.11 3.64; Mo 0.36 -4.54 -1.26; Mo 3.14 -0.64 -3.47; Ti -1.44 2.65 3.65; Ti 1.49 2.65 3.66; Mo 3.27 -3.37 1.11; Mo 1.31 -3.22 -3.46; N -1.25 -4.15 2.34; Mo -1.41 -3.21 -3.47; N 1.75 -4.16 2.33; N -1.38 -0.76 4.85; Mo -3.23 1.92 -3.45; N -2.89 3.49 2.37; N 2.92 3.48 2.39; N 1.56 -0.76 4.83; N 0.03 1.80 4.86; Mo -2.34 -4.52 -1.26; Mo 3.06 -4.55 -1.23; Mo 1.31 4.49 -3.44; Mo -1.42 4.48 -3.44; N 0.19 -3.34 4.78; Mo -0.57 5.74 -1.19; Mo 1.33 0.64 -5.71; Mo -1.39 0.64 -5.70; N -2.90 1.79 4.86; N 2.96 1.81 4.86; Mo -0.52 -1.93 -5.69; Mo -1.02 -5.91 1.09; Ti 0.26 -5.04 3.56; Mo -4.29 4.36 1.06; Mo 4.03 -3.22 -3.45; Mo 2.19 5.75 -1.19; Ti 0.12 -1.64 6.05; Mo 1.91 -5.91 1.07; Ti -0.02 5.21 3.60; Ti 1.51 0.93 6.11; Ti -1.42 0.94 6.13; Mo 2.20 -1.93 -5.68; N -2.76 -3.33 4.81; Mo 0.42 3.20 -5.67; N 3.14 -3.34 4.76; N -1.48 4.36 4.82; N 1.45 4.36 4.84; N 1.49 6.07 2.35; Ti -2.70 -5.02 3.57; Mo -3.31 5.74 -1.21; Mo -0.52 -5.81 -3.45; Mo -3.23 -1.93 -5.71; Mo -2.31 3.20 -5.65; Ti -2.83 -1.64 6.08; Ti 3.21 -5.05 3.56; Ti 3.07 -1.64 6.03; Ti 2.91 5.22 3.63; Mo -4.16 4.48 -3.44; Ti 0.00 3.51 6.12; N 0.40 -6.78 2.34; Mo 0.39 -4.50 -5.66; Mo 3.16 3.21 -5.68; N 0.07 0.08 7.35; Ti -1.25 -4.20 6.03; Ti 1.69 -4.20 6.02; N -2.54 -6.76 2.33; Mo -2.35 -4.50 -5.67; Ti -2.94 3.50 6.09; Ti 2.92 3.51 6.14; N -1.19 -5.91 4.76; N 1.75 -5.92 4.77; N -1.32 -2.49 7.28; N 1.62 -2.49 7.25; N -4.41 4.37 4.79; Mo 0.39 7.05 -3.45; Mo 3.12 -4.51 -5.65; N 3.00 0.09 7.33; N -2.87 0.08 7.39; N -1.46 2.65 7.38; N 1.48 2.65 7.38; Mo 0.41 -0.65 -7.99; Mo -0.51 5.77 -5.63; Mo -0.51 1.95 -7.94; Mo -2.33 -0.63 -7.99; Mo 2.23 5.77 -5.64; Mo 2.22 1.94 -7.95; Ti -1.13 -7.63 3.58; Mo 3.16 -0.67 -7.95; Mo 1.32 -3.24 -7.91; Mo -1.40 -3.24 -7.92; Ti -1.37 -0.79 8.55; Ti 1.40 6.08 6.06; Mo -3.25 5.78 -5.64; Ti 1.58 -0.81 8.53; Mo -3.22 1.93 -7.94; Ti 0.03 1.81 8.59; N 0.23 -5.05 7.22; N -4.39 2.66 7.34; N -0.05 5.24 7.29; Ti 0.29 -6.78 6.04; Ti 0.19 -3.35 8.48; Mo 1.31 4.48 -7.86; Mo -1.41 4.48 -7.85; N -2.71 -5.05 7.22; Ti 2.96 1.83 8.61; Ti -2.93 1.81 8.65; N 3.17 -5.04 7.23; Mo 4.03 -3.23 -7.88; Ti -2.64 -6.78 6.02; Ti -2.76 -3.36 8.49; Ti 3.13 -3.32 8.46; Ti -1.54 4.41 8.48; Ti 1.41 4.40 8.54; Mo -4.14 4.48 -7.83; N 0.07 -1.80 9.78; N -1.28 0.81 9.85; N 1.59 0.77 9.81; Mo 1.35 0.58 -10.10; N 3.05 -1.74 9.66; N -2.83 -1.77 9.76; Ti -1.23 -5.87 8.43; Mo -0.58 -2.01 -10.14; Mo -1.27 0.74 -10.26; Ti 1.70 -5.86 8.42; N -0.19 3.70 9.87; Mo 0.40 7.07 -7.84; N -1.17 -7.62 7.26; N -1.30 -4.25 9.62; N 1.67 -4.19 9.62; Mo 2.13 -2.09 -10.21; Mo 0.46 3.29 -10.24; Mo -2.32 7.09 -7.81; Mo 4.02 0.58 -10.09; N -3.06 3.70 9.83; N 2.81 3.61 9.98; Mo -2.43 3.36 -10.26; Mo 0.44 -4.61 -10.17; Mo 3.29 3.29 -10.28; Mo -2.38 -4.62 -10.20; Mo -0.52 5.76 -10.04; Mo 2.13 5.68 -10.03; N 0.31 -6.62 9.78; Mo -3.15 5.87 -9.95; N -2.65 -6.69 9.68; Ti -2.64 -8.43 8.45; N 3.18 -6.62 9.79; Mo 1.45 8.24 -10.13"}, "run_times": ["relaxations with the learned potential PET-MAD, which propose the guest's sites, 3 runs (128 to 174 atoms): 63 to 371 s each on 16 vCPUs (AMD EPYC).", "r²SCAN relaxation, 12 runs (128 to 175 atoms): 151 to 593 s each on 8 vCPUs (AMD EPYC, Intel Xeon).", "r²SCAN single point, with a search for lower electronic states, in the DFT code, 8 runs (128 to 175 atoms): 35 to 118 s each on one H200.", "PBEsol stresses of the perfect crystal, for its lattice, in the DFT code (1 atoms): 5 s on 16 vCPUs (AMD EPYC).", "PBEsol single point, with a search for lower electronic states, in the DFT code, 8 runs (129 to 175 atoms): 26 to 36 s each on one H200.", "PBEsol single point, with a search for lower electronic states, in the DFT code (128 atoms): 269 s on 16 vCPUs (AMD EPYC).", "RPBE stresses of the perfect crystal, for its lattice, in the DFT code (1 atoms): 4 s on 16 vCPUs (AMD EPYC).", "RPBE single point, with a search for lower electronic states, in the DFT code, 8 runs (129 to 175 atoms): 21 to 40 s each on one H200.", "RPBE single point, with a search for lower electronic states, in the DFT code (128 atoms): 164 s on 16 vCPUs (AMD EPYC).", "r²SCAN single point, with a search for lower electronic states, in the DFT code, 7 runs (174 to 175 atoms): 729 to 2,036 s each on 16 vCPUs (AMD EPYC, Intel Xeon).", "r²SCAN relaxation, 8 runs (174 to 175 atoms): 18 to 26 s each on one H200.", "r²SCAN relaxation, 4 runs (174 to 175 atoms): 435 to 1,230 s each on 16 vCPUs (AMD EPYC, Intel Xeon)."]}